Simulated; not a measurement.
{"series": "2 H, at the vacancy that O203 leaves in a stack of SiO₂ on Si(001) (model 3), and in stacks of the same bonding, by the channel's share of Ge", "what_changes": "the channel's share of Ge", "about": "These values are gathered from the members' own records, and the series may have further members that aren't given here. A pair of members is compared in the methods that have both. The methods disagree on it if two put it in opposite orders, each by more than any stated margin, and it's otherwise too close to tell if one is within that margin. Signs are counted likewise. A percentage is null where the mean size is within the margin. Agreement between methods doesn't show that they're right.", "quantities": [{"quantity": "the binding energy against the free atoms or radicals, in eV, with the Fermi level at mid-gap in the material that each member names", "methods_and_checks": [{"for": ["0%: a vacancy of O, with Si"], "about": "Plane-wave PAW DFT, with waves that fade out about a cutoff of 510 eV and end at 561, the one k-point (¼, ¼, ¼) and 0.01 eV of Gaussian smearing. The meta-GGA r²SCAN and the screened hybrid HSE06 each relaxed all the atoms, at a fixed lattice. The learned potential PET-MAD proposed the forms. Each defect is in its lowest held charge, and a group such as OH is whole unless a note says otherwise. A layer's band edges are calculated apart, in the same functional on a k-mesh, and lined up by the potential at its inner atoms. They are the bulk material's, and lack a thin layer's confinement, though a monolayer's are those of the lone sheet. A crystal's have r²SCAN's shift from spin–orbit coupling, which nothing else has, and a glass's lie in the tails of its bands. Against 10 measured activation energies of H₂'s reaction with dangling bonds and of the H's loss, with zero-point terms, HSE06 was 0.35 eV off on average (16% of their size). That missed our marks, but beat predicting no change between like cases. The others' mean misses were: HISS 0.36 eV (17%), r²SCAN 0.39 eV (18%). At the Si and Ge of a channel, its barriers counted from H₂ in the gas were on average 0.33 eV too low (21%), and its energies to free an H atom 0.48 eV too high (18%). Some of the measured barriers count from H₂ dissolved in the oxide, which could move that first error by 0.1 eV (6%) either way. Those are all in Si, SiGe, SiC or SiO₂, and no other material's, passivant's or step's energy was checked. r²SCAN's anharmonic X–H stretches were on average 2.6% from 12 measured ones, some of them on free surfaces. That failed our check, as it did no better between like cases than predicting no change. Against 10 measured levels of dangling bonds at Si and SiC under SiO₂, HSE06 was 0.58 eV off on average (28% of the gap). That failed our check, as it did no better between like cases than predicting no change. On Si its +1/0 levels were on average 0.31 eV too low (28%), and its 0/−1 levels 0.13 eV too high (12%). On SiC those of a C adatom over a second-layer C, which may not be the measured centre, were 2.01 eV too high (62%). Against 46 measured levels of main-group defects in bulk crystals, placed in the middle of such stacks' channels, HSE06 gave a value for 43, and was 0.13 eV off on average (7% of the gap). That missed our marks, but beat predicting no change between like cases. Against 24 measured levels of transition metals placed likewise, HSE06 was 0.18 eV off on average (13% of the gap). That passed our check. Against 9 measured levels in insulators, which are less surely assigned, HSE06 gave a value for 7, and was 0.54 eV off on average (8% of the insulator's calculated gap), mostly too low. That missed our marks, but beat predicting no change between like cases. Against 36 measured valence offsets at insulators, HSE06 was 0.73 eV off on average (36% of their size), mostly too low. That missed our marks, but beat predicting no change between like cases. HSE06's isotropic hyperfine couplings were a median of 22% from 9 measured ones. That missed our marks, but beat predicting no change between like cases. For SiO₂ on Si(001) (model 3), the HSE06 barrier for holes from Si into amorphous SiO₂, as a mean over its interfaces, is 0.69 eV (15%) under the median of 4 laboratories' measurements. For SiO₂ on Si(001) (model 3), the HSE06 barrier for electrons from the valence edge of Si into amorphous SiO₂, as a mean over its interfaces, is 0.55 eV (13%) under the median of 2 laboratories' measurements. On SiO₂ on Si(001) (model 3): The disorder of so small a cell leaves a built-in field of about 0.5 V/nm in the film, in HSE06, which shifts its levels with depth."}, {"for": ["25%: a vacancy of O, with Si₀.₇₅Ge₀.₂₅"], "about": "Plane-wave PAW DFT, with waves that fade out about a cutoff of 510 eV and end at 561, the one k-point (¼, ¼, ¼) and 0.01 eV of Gaussian smearing. The meta-GGA r²SCAN and the screened hybrid HSE06 each relaxed all the atoms, at a fixed lattice. The learned potential PET-MAD proposed the forms. Each defect is in its lowest held charge, and a group such as OH is whole unless a note says otherwise. A layer's band edges are calculated apart, in the same functional on a k-mesh, and lined up by the potential at its inner atoms. They are the bulk material's, and lack a thin layer's confinement, though a monolayer's are those of the lone sheet. A crystal's have r²SCAN's shift from spin–orbit coupling, which nothing else has, and a glass's lie in the tails of its bands. Against 10 measured activation energies of H₂'s reaction with dangling bonds and of the H's loss, with zero-point terms, HSE06 was 0.35 eV off on average (16% of their size). That missed our marks, but beat predicting no change between like cases. The others' mean misses were: HISS 0.36 eV (17%), r²SCAN 0.39 eV (18%). At the Si and Ge of a channel, its barriers counted from H₂ in the gas were on average 0.33 eV too low (21%), and its energies to free an H atom 0.48 eV too high (18%). Some of the measured barriers count from H₂ dissolved in the oxide, which could move that first error by 0.1 eV (6%) either way. Those are all in Si, SiGe, SiC or SiO₂, and no other material's, passivant's or step's energy was checked. r²SCAN's anharmonic X–H stretches were on average 2.6% from 12 measured ones, some of them on free surfaces. That failed our check, as it did no better between like cases than predicting no change. Against 10 measured levels of dangling bonds at Si and SiC under SiO₂, HSE06 was 0.58 eV off on average (28% of the gap). That failed our check, as it did no better between like cases than predicting no change. On Si its +1/0 levels were on average 0.31 eV too low (28%), and its 0/−1 levels 0.13 eV too high (12%). On SiC those of a C adatom over a second-layer C, which may not be the measured centre, were 2.01 eV too high (62%). Against 46 measured levels of main-group defects in bulk crystals, placed in the middle of such stacks' channels, HSE06 gave a value for 43, and was 0.13 eV off on average (7% of the gap). That missed our marks, but beat predicting no change between like cases. Against 24 measured levels of transition metals placed likewise, HSE06 was 0.18 eV off on average (13% of the gap). That passed our check. Against 9 measured levels in insulators, which are less surely assigned, HSE06 gave a value for 7, and was 0.54 eV off on average (8% of the insulator's calculated gap), mostly too low. That missed our marks, but beat predicting no change between like cases. Against 36 measured valence offsets at insulators, HSE06 was 0.73 eV off on average (36% of their size), mostly too low. That missed our marks, but beat predicting no change between like cases. HSE06's isotropic hyperfine couplings were a median of 22% from 9 measured ones. That missed our marks, but beat predicting no change between like cases. On SiO₂ on strained Si₀.₇₅Ge₀.₂₅(001): The disorder of so small a cell leaves a built-in field of about 0.5 V/nm in the film, in HSE06, which shifts its levels with depth. The alloy's order has two planes of pure Si and two of half Ge in turn, which a trend with depth will follow. The three planes beside interface 2 have no Ge."}, {"for": ["50%: a vacancy of O, with Si₀.₅Ge₀.₅"], "about": "Plane-wave PAW DFT, with waves that fade out about a cutoff of 510 eV and end at 561, the one k-point (¼, ¼, ¼) and 0.01 eV of Gaussian smearing. The meta-GGA r²SCAN and the screened hybrid HSE06 each relaxed all the atoms, at a fixed lattice. The learned potential PET-MAD proposed the forms. Each defect is in its lowest held charge, and a group such as OH is whole unless a note says otherwise. A layer's band edges are calculated apart, in the same functional on a k-mesh, and lined up by the potential at its inner atoms. They are the bulk material's, and lack a thin layer's confinement, though a monolayer's are those of the lone sheet. A crystal's have r²SCAN's shift from spin–orbit coupling, which nothing else has, and a glass's lie in the tails of its bands. Against 10 measured activation energies of H₂'s reaction with dangling bonds and of the H's loss, with zero-point terms, HSE06 was 0.35 eV off on average (16% of their size). That missed our marks, but beat predicting no change between like cases. The others' mean misses were: HISS 0.36 eV (17%), r²SCAN 0.39 eV (18%). At the Si and Ge of a channel, its barriers counted from H₂ in the gas were on average 0.33 eV too low (21%), and its energies to free an H atom 0.48 eV too high (18%). Some of the measured barriers count from H₂ dissolved in the oxide, which could move that first error by 0.1 eV (6%) either way. Those are all in Si, SiGe, SiC or SiO₂, and no other material's, passivant's or step's energy was checked. r²SCAN's anharmonic X–H stretches were on average 2.6% from 12 measured ones, some of them on free surfaces. That failed our check, as it did no better between like cases than predicting no change. Against 10 measured levels of dangling bonds at Si and SiC under SiO₂, HSE06 was 0.58 eV off on average (28% of the gap). That failed our check, as it did no better between like cases than predicting no change. On Si its +1/0 levels were on average 0.31 eV too low (28%), and its 0/−1 levels 0.13 eV too high (12%). On SiC those of a C adatom over a second-layer C, which may not be the measured centre, were 2.01 eV too high (62%). Against 46 measured levels of main-group defects in bulk crystals, placed in the middle of such stacks' channels, HSE06 gave a value for 43, and was 0.13 eV off on average (7% of the gap). That missed our marks, but beat predicting no change between like cases. Against 24 measured levels of transition metals placed likewise, HSE06 was 0.18 eV off on average (13% of the gap). That passed our check. Against 9 measured levels in insulators, which are less surely assigned, HSE06 gave a value for 7, and was 0.54 eV off on average (8% of the insulator's calculated gap), mostly too low. That missed our marks, but beat predicting no change between like cases. Against 36 measured valence offsets at insulators, HSE06 was 0.73 eV off on average (36% of their size), mostly too low. That missed our marks, but beat predicting no change between like cases. HSE06's isotropic hyperfine couplings were a median of 22% from 9 measured ones. That missed our marks, but beat predicting no change between like cases. For SiO₂ on strained Si₀.₅Ge₀.₅(001), the HSE06 barrier for electrons from Si₀.₅Ge₀.₅ into amorphous SiO₂, as a mean over its interfaces, is 0.70 eV (23%) under one laboratory's measurement. On SiO₂ on strained Si₀.₅Ge₀.₅(001): The disorder of so small a cell leaves a built-in field of about 0.5 V/nm in the film, in HSE06, which shifts its levels with depth."}], "members": [{"member": "0%: a vacancy of O, with Si", "HSE06": 4.95, "HISS": 5.14, "r²SCAN": 5.19}, {"member": "25%: a vacancy of O, with Si₀.₇₅Ge₀.₂₅", "HSE06": 4.92, "HISS": 5.12, "r²SCAN": 5.16}, {"member": "50%: a vacancy of O, with Si₀.₅Ge₀.₅", "HSE06": 4.93, "HISS": 5.13, "r²SCAN": 5.16}], "agreement": {"margin": 0.05, "all methods": {"on_each_member's_sign": {"agree": 3, "disagree": 0}, "on_each_pair's_order": {"agree": 0, "disagree": 0, "too_close_to_tell": 3}}, "HISS against HSE06": {"on_each_member's_sign": {"agree": 3, "disagree": 0}, "on_each_pair's_order": {"agree": 0, "disagree": 0, "too_close_to_tell": 3}, "mean_difference": 0.197, "mean_absolute_difference_as_percent_of_the_mean_size": 4.0, "mean_absolute_difference_in_changes_between_members_as_percent_of_their_mean_size": null}, "r²SCAN against HSE06": {"on_each_member's_sign": {"agree": 3, "disagree": 0}, "on_each_pair's_order": {"agree": 0, "disagree": 0, "too_close_to_tell": 3}, "mean_difference": 0.237, "mean_absolute_difference_as_percent_of_the_mean_size": 4.8, "mean_absolute_difference_in_changes_between_members_as_percent_of_their_mean_size": null}}}, {"quantity": "the energy that passivation takes up, in eV, with atoms exchanged with their elements and the Fermi level at mid-gap in the material that each member names", "methods_and_checks": [{"for": ["0%: a vacancy of O, with Si"], "about": "Plane-wave PAW DFT, with waves that fade out about a cutoff of 510 eV and end at 561, the one k-point (¼, ¼, ¼) and 0.01 eV of Gaussian smearing. The meta-GGA r²SCAN and the screened hybrid HSE06 each relaxed all the atoms, at a fixed lattice. The learned potential PET-MAD proposed the forms. Each defect is in its lowest held charge, and a group such as OH is whole unless a note says otherwise. A layer's band edges are calculated apart, in the same functional on a k-mesh, and lined up by the potential at its inner atoms. They are the bulk material's, and lack a thin layer's confinement, though a monolayer's are those of the lone sheet. A crystal's have r²SCAN's shift from spin–orbit coupling, which nothing else has, and a glass's lie in the tails of its bands. Against 10 measured activation energies of H₂'s reaction with dangling bonds and of the H's loss, with zero-point terms, HSE06 was 0.35 eV off on average (16% of their size). That missed our marks, but beat predicting no change between like cases. The others' mean misses were: HISS 0.36 eV (17%), r²SCAN 0.39 eV (18%). At the Si and Ge of a channel, its barriers counted from H₂ in the gas were on average 0.33 eV too low (21%), and its energies to free an H atom 0.48 eV too high (18%). Some of the measured barriers count from H₂ dissolved in the oxide, which could move that first error by 0.1 eV (6%) either way. Those are all in Si, SiGe, SiC or SiO₂, and no other material's, passivant's or step's energy was checked. r²SCAN's anharmonic X–H stretches were on average 2.6% from 12 measured ones, some of them on free surfaces. That failed our check, as it did no better between like cases than predicting no change. Against 10 measured levels of dangling bonds at Si and SiC under SiO₂, HSE06 was 0.58 eV off on average (28% of the gap). That failed our check, as it did no better between like cases than predicting no change. On Si its +1/0 levels were on average 0.31 eV too low (28%), and its 0/−1 levels 0.13 eV too high (12%). On SiC those of a C adatom over a second-layer C, which may not be the measured centre, were 2.01 eV too high (62%). Against 46 measured levels of main-group defects in bulk crystals, placed in the middle of such stacks' channels, HSE06 gave a value for 43, and was 0.13 eV off on average (7% of the gap). That missed our marks, but beat predicting no change between like cases. Against 24 measured levels of transition metals placed likewise, HSE06 was 0.18 eV off on average (13% of the gap). That passed our check. Against 9 measured levels in insulators, which are less surely assigned, HSE06 gave a value for 7, and was 0.54 eV off on average (8% of the insulator's calculated gap), mostly too low. That missed our marks, but beat predicting no change between like cases. Against 36 measured valence offsets at insulators, HSE06 was 0.73 eV off on average (36% of their size), mostly too low. That missed our marks, but beat predicting no change between like cases. HSE06's isotropic hyperfine couplings were a median of 22% from 9 measured ones. That missed our marks, but beat predicting no change between like cases. For SiO₂ on Si(001) (model 3), the HSE06 barrier for holes from Si into amorphous SiO₂, as a mean over its interfaces, is 0.69 eV (15%) under the median of 4 laboratories' measurements. For SiO₂ on Si(001) (model 3), the HSE06 barrier for electrons from the valence edge of Si into amorphous SiO₂, as a mean over its interfaces, is 0.55 eV (13%) under the median of 2 laboratories' measurements. On SiO₂ on Si(001) (model 3): The disorder of so small a cell leaves a built-in field of about 0.5 V/nm in the film, in HSE06, which shifts its levels with depth."}, {"for": ["25%: a vacancy of O, with Si₀.₇₅Ge₀.₂₅"], "about": "Plane-wave PAW DFT, with waves that fade out about a cutoff of 510 eV and end at 561, the one k-point (¼, ¼, ¼) and 0.01 eV of Gaussian smearing. The meta-GGA r²SCAN and the screened hybrid HSE06 each relaxed all the atoms, at a fixed lattice. The learned potential PET-MAD proposed the forms. Each defect is in its lowest held charge, and a group such as OH is whole unless a note says otherwise. A layer's band edges are calculated apart, in the same functional on a k-mesh, and lined up by the potential at its inner atoms. They are the bulk material's, and lack a thin layer's confinement, though a monolayer's are those of the lone sheet. A crystal's have r²SCAN's shift from spin–orbit coupling, which nothing else has, and a glass's lie in the tails of its bands. Against 10 measured activation energies of H₂'s reaction with dangling bonds and of the H's loss, with zero-point terms, HSE06 was 0.35 eV off on average (16% of their size). That missed our marks, but beat predicting no change between like cases. The others' mean misses were: HISS 0.36 eV (17%), r²SCAN 0.39 eV (18%). At the Si and Ge of a channel, its barriers counted from H₂ in the gas were on average 0.33 eV too low (21%), and its energies to free an H atom 0.48 eV too high (18%). Some of the measured barriers count from H₂ dissolved in the oxide, which could move that first error by 0.1 eV (6%) either way. Those are all in Si, SiGe, SiC or SiO₂, and no other material's, passivant's or step's energy was checked. r²SCAN's anharmonic X–H stretches were on average 2.6% from 12 measured ones, some of them on free surfaces. That failed our check, as it did no better between like cases than predicting no change. Against 10 measured levels of dangling bonds at Si and SiC under SiO₂, HSE06 was 0.58 eV off on average (28% of the gap). That failed our check, as it did no better between like cases than predicting no change. On Si its +1/0 levels were on average 0.31 eV too low (28%), and its 0/−1 levels 0.13 eV too high (12%). On SiC those of a C adatom over a second-layer C, which may not be the measured centre, were 2.01 eV too high (62%). Against 46 measured levels of main-group defects in bulk crystals, placed in the middle of such stacks' channels, HSE06 gave a value for 43, and was 0.13 eV off on average (7% of the gap). That missed our marks, but beat predicting no change between like cases. Against 24 measured levels of transition metals placed likewise, HSE06 was 0.18 eV off on average (13% of the gap). That passed our check. Against 9 measured levels in insulators, which are less surely assigned, HSE06 gave a value for 7, and was 0.54 eV off on average (8% of the insulator's calculated gap), mostly too low. That missed our marks, but beat predicting no change between like cases. Against 36 measured valence offsets at insulators, HSE06 was 0.73 eV off on average (36% of their size), mostly too low. That missed our marks, but beat predicting no change between like cases. HSE06's isotropic hyperfine couplings were a median of 22% from 9 measured ones. That missed our marks, but beat predicting no change between like cases. On SiO₂ on strained Si₀.₇₅Ge₀.₂₅(001): The disorder of so small a cell leaves a built-in field of about 0.5 V/nm in the film, in HSE06, which shifts its levels with depth. The alloy's order has two planes of pure Si and two of half Ge in turn, which a trend with depth will follow. The three planes beside interface 2 have no Ge."}, {"for": ["50%: a vacancy of O, with Si₀.₅Ge₀.₅"], "about": "Plane-wave PAW DFT, with waves that fade out about a cutoff of 510 eV and end at 561, the one k-point (¼, ¼, ¼) and 0.01 eV of Gaussian smearing. The meta-GGA r²SCAN and the screened hybrid HSE06 each relaxed all the atoms, at a fixed lattice. The learned potential PET-MAD proposed the forms. Each defect is in its lowest held charge, and a group such as OH is whole unless a note says otherwise. A layer's band edges are calculated apart, in the same functional on a k-mesh, and lined up by the potential at its inner atoms. They are the bulk material's, and lack a thin layer's confinement, though a monolayer's are those of the lone sheet. A crystal's have r²SCAN's shift from spin–orbit coupling, which nothing else has, and a glass's lie in the tails of its bands. Against 10 measured activation energies of H₂'s reaction with dangling bonds and of the H's loss, with zero-point terms, HSE06 was 0.35 eV off on average (16% of their size). That missed our marks, but beat predicting no change between like cases. The others' mean misses were: HISS 0.36 eV (17%), r²SCAN 0.39 eV (18%). At the Si and Ge of a channel, its barriers counted from H₂ in the gas were on average 0.33 eV too low (21%), and its energies to free an H atom 0.48 eV too high (18%). Some of the measured barriers count from H₂ dissolved in the oxide, which could move that first error by 0.1 eV (6%) either way. Those are all in Si, SiGe, SiC or SiO₂, and no other material's, passivant's or step's energy was checked. r²SCAN's anharmonic X–H stretches were on average 2.6% from 12 measured ones, some of them on free surfaces. That failed our check, as it did no better between like cases than predicting no change. Against 10 measured levels of dangling bonds at Si and SiC under SiO₂, HSE06 was 0.58 eV off on average (28% of the gap). That failed our check, as it did no better between like cases than predicting no change. On Si its +1/0 levels were on average 0.31 eV too low (28%), and its 0/−1 levels 0.13 eV too high (12%). On SiC those of a C adatom over a second-layer C, which may not be the measured centre, were 2.01 eV too high (62%). Against 46 measured levels of main-group defects in bulk crystals, placed in the middle of such stacks' channels, HSE06 gave a value for 43, and was 0.13 eV off on average (7% of the gap). That missed our marks, but beat predicting no change between like cases. Against 24 measured levels of transition metals placed likewise, HSE06 was 0.18 eV off on average (13% of the gap). That passed our check. Against 9 measured levels in insulators, which are less surely assigned, HSE06 gave a value for 7, and was 0.54 eV off on average (8% of the insulator's calculated gap), mostly too low. That missed our marks, but beat predicting no change between like cases. Against 36 measured valence offsets at insulators, HSE06 was 0.73 eV off on average (36% of their size), mostly too low. That missed our marks, but beat predicting no change between like cases. HSE06's isotropic hyperfine couplings were a median of 22% from 9 measured ones. That missed our marks, but beat predicting no change between like cases. For SiO₂ on strained Si₀.₅Ge₀.₅(001), the HSE06 barrier for electrons from Si₀.₅Ge₀.₅ into amorphous SiO₂, as a mean over its interfaces, is 0.70 eV (23%) under one laboratory's measurement. On SiO₂ on strained Si₀.₅Ge₀.₅(001): The disorder of so small a cell leaves a built-in field of about 0.5 V/nm in the film, in HSE06, which shifts its levels with depth."}], "members": [{"member": "0%: a vacancy of O, with Si", "HSE06": -0.42, "HISS": -0.61, "r²SCAN": -0.52}, {"member": "25%: a vacancy of O, with Si₀.₇₅Ge₀.₂₅", "HSE06": -0.39, "HISS": -0.6, "r²SCAN": -0.49}, {"member": "50%: a vacancy of O, with Si₀.₅Ge₀.₅", "HSE06": -0.4, "HISS": -0.61, "r²SCAN": -0.49}], "agreement": {"margin": 0.05, "all methods": {"on_each_member's_sign": {"agree": 3, "disagree": 0}, "on_each_pair's_order": {"agree": 0, "disagree": 0, "too_close_to_tell": 3}}, "HISS against HSE06": {"on_each_member's_sign": {"agree": 3, "disagree": 0}, "on_each_pair's_order": {"agree": 0, "disagree": 0, "too_close_to_tell": 3}, "mean_difference": -0.203, "mean_absolute_difference_as_percent_of_the_mean_size": 50.4, "mean_absolute_difference_in_changes_between_members_as_percent_of_their_mean_size": null}, "r²SCAN against HSE06": {"on_each_member's_sign": {"agree": 3, "disagree": 0}, "on_each_pair's_order": {"agree": 0, "disagree": 0, "too_close_to_tell": 3}, "mean_difference": -0.0967, "mean_absolute_difference_as_percent_of_the_mean_size": 24.0, "mean_absolute_difference_in_changes_between_members_as_percent_of_their_mean_size": null}}}, {"quantity": "the level +2/0 with the passivant, in eV over the valence edge of the material that each member names", "methods_and_checks": [{"for": ["0%: a vacancy of O, with Si"], "about": "Plane-wave PAW DFT, with waves that fade out about a cutoff of 510 eV and end at 561, the one k-point (¼, ¼, ¼) and 0.01 eV of Gaussian smearing. The meta-GGA r²SCAN and the screened hybrid HSE06 each relaxed all the atoms, at a fixed lattice. The learned potential PET-MAD proposed the forms. Each defect is in its lowest held charge, and a group such as OH is whole unless a note says otherwise. A layer's band edges are calculated apart, in the same functional on a k-mesh, and lined up by the potential at its inner atoms. They are the bulk material's, and lack a thin layer's confinement, though a monolayer's are those of the lone sheet. A crystal's have r²SCAN's shift from spin–orbit coupling, which nothing else has, and a glass's lie in the tails of its bands. Against 10 measured activation energies of H₂'s reaction with dangling bonds and of the H's loss, with zero-point terms, HSE06 was 0.35 eV off on average (16% of their size). That missed our marks, but beat predicting no change between like cases. The others' mean misses were: HISS 0.36 eV (17%), r²SCAN 0.39 eV (18%). At the Si and Ge of a channel, its barriers counted from H₂ in the gas were on average 0.33 eV too low (21%), and its energies to free an H atom 0.48 eV too high (18%). Some of the measured barriers count from H₂ dissolved in the oxide, which could move that first error by 0.1 eV (6%) either way. Those are all in Si, SiGe, SiC or SiO₂, and no other material's, passivant's or step's energy was checked. r²SCAN's anharmonic X–H stretches were on average 2.6% from 12 measured ones, some of them on free surfaces. That failed our check, as it did no better between like cases than predicting no change. Against 10 measured levels of dangling bonds at Si and SiC under SiO₂, HSE06 was 0.58 eV off on average (28% of the gap). That failed our check, as it did no better between like cases than predicting no change. On Si its +1/0 levels were on average 0.31 eV too low (28%), and its 0/−1 levels 0.13 eV too high (12%). On SiC those of a C adatom over a second-layer C, which may not be the measured centre, were 2.01 eV too high (62%). Against 46 measured levels of main-group defects in bulk crystals, placed in the middle of such stacks' channels, HSE06 gave a value for 43, and was 0.13 eV off on average (7% of the gap). That missed our marks, but beat predicting no change between like cases. Against 24 measured levels of transition metals placed likewise, HSE06 was 0.18 eV off on average (13% of the gap). That passed our check. Against 9 measured levels in insulators, which are less surely assigned, HSE06 gave a value for 7, and was 0.54 eV off on average (8% of the insulator's calculated gap), mostly too low. That missed our marks, but beat predicting no change between like cases. Against 36 measured valence offsets at insulators, HSE06 was 0.73 eV off on average (36% of their size), mostly too low. That missed our marks, but beat predicting no change between like cases. HSE06's isotropic hyperfine couplings were a median of 22% from 9 measured ones. That missed our marks, but beat predicting no change between like cases. For SiO₂ on Si(001) (model 3), the HSE06 barrier for holes from Si into amorphous SiO₂, as a mean over its interfaces, is 0.69 eV (15%) under the median of 4 laboratories' measurements. For SiO₂ on Si(001) (model 3), the HSE06 barrier for electrons from the valence edge of Si into amorphous SiO₂, as a mean over its interfaces, is 0.55 eV (13%) under the median of 2 laboratories' measurements. On SiO₂ on Si(001) (model 3): The disorder of so small a cell leaves a built-in field of about 0.5 V/nm in the film, in HSE06, which shifts its levels with depth."}, {"for": ["25%: a vacancy of O, with Si₀.₇₅Ge₀.₂₅"], "about": "Plane-wave PAW DFT, with waves that fade out about a cutoff of 510 eV and end at 561, the one k-point (¼, ¼, ¼) and 0.01 eV of Gaussian smearing. The meta-GGA r²SCAN and the screened hybrid HSE06 each relaxed all the atoms, at a fixed lattice. The learned potential PET-MAD proposed the forms. Each defect is in its lowest held charge, and a group such as OH is whole unless a note says otherwise. A layer's band edges are calculated apart, in the same functional on a k-mesh, and lined up by the potential at its inner atoms. They are the bulk material's, and lack a thin layer's confinement, though a monolayer's are those of the lone sheet. A crystal's have r²SCAN's shift from spin–orbit coupling, which nothing else has, and a glass's lie in the tails of its bands. Against 10 measured activation energies of H₂'s reaction with dangling bonds and of the H's loss, with zero-point terms, HSE06 was 0.35 eV off on average (16% of their size). That missed our marks, but beat predicting no change between like cases. The others' mean misses were: HISS 0.36 eV (17%), r²SCAN 0.39 eV (18%). At the Si and Ge of a channel, its barriers counted from H₂ in the gas were on average 0.33 eV too low (21%), and its energies to free an H atom 0.48 eV too high (18%). Some of the measured barriers count from H₂ dissolved in the oxide, which could move that first error by 0.1 eV (6%) either way. Those are all in Si, SiGe, SiC or SiO₂, and no other material's, passivant's or step's energy was checked. r²SCAN's anharmonic X–H stretches were on average 2.6% from 12 measured ones, some of them on free surfaces. That failed our check, as it did no better between like cases than predicting no change. Against 10 measured levels of dangling bonds at Si and SiC under SiO₂, HSE06 was 0.58 eV off on average (28% of the gap). That failed our check, as it did no better between like cases than predicting no change. On Si its +1/0 levels were on average 0.31 eV too low (28%), and its 0/−1 levels 0.13 eV too high (12%). On SiC those of a C adatom over a second-layer C, which may not be the measured centre, were 2.01 eV too high (62%). Against 46 measured levels of main-group defects in bulk crystals, placed in the middle of such stacks' channels, HSE06 gave a value for 43, and was 0.13 eV off on average (7% of the gap). That missed our marks, but beat predicting no change between like cases. Against 24 measured levels of transition metals placed likewise, HSE06 was 0.18 eV off on average (13% of the gap). That passed our check. Against 9 measured levels in insulators, which are less surely assigned, HSE06 gave a value for 7, and was 0.54 eV off on average (8% of the insulator's calculated gap), mostly too low. That missed our marks, but beat predicting no change between like cases. Against 36 measured valence offsets at insulators, HSE06 was 0.73 eV off on average (36% of their size), mostly too low. That missed our marks, but beat predicting no change between like cases. HSE06's isotropic hyperfine couplings were a median of 22% from 9 measured ones. That missed our marks, but beat predicting no change between like cases. On SiO₂ on strained Si₀.₇₅Ge₀.₂₅(001): The disorder of so small a cell leaves a built-in field of about 0.5 V/nm in the film, in HSE06, which shifts its levels with depth. The alloy's order has two planes of pure Si and two of half Ge in turn, which a trend with depth will follow. The three planes beside interface 2 have no Ge."}, {"for": ["50%: a vacancy of O, with Si₀.₅Ge₀.₅"], "about": "Plane-wave PAW DFT, with waves that fade out about a cutoff of 510 eV and end at 561, the one k-point (¼, ¼, ¼) and 0.01 eV of Gaussian smearing. The meta-GGA r²SCAN and the screened hybrid HSE06 each relaxed all the atoms, at a fixed lattice. The learned potential PET-MAD proposed the forms. Each defect is in its lowest held charge, and a group such as OH is whole unless a note says otherwise. A layer's band edges are calculated apart, in the same functional on a k-mesh, and lined up by the potential at its inner atoms. They are the bulk material's, and lack a thin layer's confinement, though a monolayer's are those of the lone sheet. A crystal's have r²SCAN's shift from spin–orbit coupling, which nothing else has, and a glass's lie in the tails of its bands. Against 10 measured activation energies of H₂'s reaction with dangling bonds and of the H's loss, with zero-point terms, HSE06 was 0.35 eV off on average (16% of their size). That missed our marks, but beat predicting no change between like cases. The others' mean misses were: HISS 0.36 eV (17%), r²SCAN 0.39 eV (18%). At the Si and Ge of a channel, its barriers counted from H₂ in the gas were on average 0.33 eV too low (21%), and its energies to free an H atom 0.48 eV too high (18%). Some of the measured barriers count from H₂ dissolved in the oxide, which could move that first error by 0.1 eV (6%) either way. Those are all in Si, SiGe, SiC or SiO₂, and no other material's, passivant's or step's energy was checked. r²SCAN's anharmonic X–H stretches were on average 2.6% from 12 measured ones, some of them on free surfaces. That failed our check, as it did no better between like cases than predicting no change. Against 10 measured levels of dangling bonds at Si and SiC under SiO₂, HSE06 was 0.58 eV off on average (28% of the gap). That failed our check, as it did no better between like cases than predicting no change. On Si its +1/0 levels were on average 0.31 eV too low (28%), and its 0/−1 levels 0.13 eV too high (12%). On SiC those of a C adatom over a second-layer C, which may not be the measured centre, were 2.01 eV too high (62%). Against 46 measured levels of main-group defects in bulk crystals, placed in the middle of such stacks' channels, HSE06 gave a value for 43, and was 0.13 eV off on average (7% of the gap). That missed our marks, but beat predicting no change between like cases. Against 24 measured levels of transition metals placed likewise, HSE06 was 0.18 eV off on average (13% of the gap). That passed our check. Against 9 measured levels in insulators, which are less surely assigned, HSE06 gave a value for 7, and was 0.54 eV off on average (8% of the insulator's calculated gap), mostly too low. That missed our marks, but beat predicting no change between like cases. Against 36 measured valence offsets at insulators, HSE06 was 0.73 eV off on average (36% of their size), mostly too low. That missed our marks, but beat predicting no change between like cases. HSE06's isotropic hyperfine couplings were a median of 22% from 9 measured ones. That missed our marks, but beat predicting no change between like cases. For SiO₂ on strained Si₀.₅Ge₀.₅(001), the HSE06 barrier for electrons from Si₀.₅Ge₀.₅ into amorphous SiO₂, as a mean over its interfaces, is 0.70 eV (23%) under one laboratory's measurement. On SiO₂ on strained Si₀.₅Ge₀.₅(001): The disorder of so small a cell leaves a built-in field of about 0.5 V/nm in the film, in HSE06, which shifts its levels with depth."}], "members": [{"member": "0%: a vacancy of O, with Si", "HSE06": -0.53, "HISS": -0.43, "TASK": -0.97, "r²SCAN": -0.76}, {"member": "25%: a vacancy of O, with Si₀.₇₅Ge₀.₂₅", "HSE06": -0.67, "HISS": -0.59, "TASK": -1.12, "r²SCAN": -0.88}, {"member": "50%: a vacancy of O, with Si₀.₅Ge₀.₅", "HSE06": -0.9, "HISS": -0.85, "TASK": -1.34, "r²SCAN": -1.1}], "agreement": {"margin": 0.05, "HISS against HSE06": {"on_each_member's_sign": {"agree": 3, "disagree": 0}, "on_each_pair's_order": {"agree": 3, "disagree": 0}, "mean_difference": 0.0767, "mean_absolute_difference_as_percent_of_the_mean_size": 11.0, "mean_absolute_difference_in_changes_between_members_as_percent_of_their_mean_size": 13.5}, "TASK against HSE06": {"on_each_member's_sign": {"agree": 3, "disagree": 0}, "on_each_pair's_order": {"agree": 3, "disagree": 0}, "mean_difference": -0.443, "mean_absolute_difference_as_percent_of_the_mean_size": 63.3, "mean_absolute_difference_in_changes_between_members_as_percent_of_their_mean_size": 2.7}, "r²SCAN against HSE06": {"on_each_member's_sign": {"agree": 3, "disagree": 0}, "on_each_pair's_order": {"agree": 3, "disagree": 0}, "mean_difference": -0.213, "mean_absolute_difference_as_percent_of_the_mean_size": 30.5, "mean_absolute_difference_in_changes_between_members_as_percent_of_their_mean_size": 8.1}}}]}